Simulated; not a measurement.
{"material": "amorphous SiO₂/largely crystalline HfO₂ with an oxide layer of 75% Zr and 25% Na", "family": "dipole layers between amorphous silica and largely crystalline hafnia", "design": {"dopant": "Zr", "codopant": "Na", "share": 25}, "added_cations_1e14_per_cm2": {"Na": 1.81, "Zr": 5.44}, "method": "Learned potentials made this structure. NEP89 quenched the two films, and PET-MAD relaxed them, and then, with every mass set to 25 u, melted the middle of the stack at 5000 K, held it at 3200 K for 4.5 ps, cooled it to 1400 K in 9 ps and then to 100 K, and relaxed it. r²SCAN at 500 eV (PAW, Γ point, dipole correction) then relaxed it for up to 12 steps, towards 0.12 eV/Å. Atoms tagged 0 stayed where the potentials put them, and those tagged 2 moved as one body. The undoped stacks' and crystalline oxides' values were calculated beforehand in the DFT code, with the same PAW files. A threshold shift is the vacuum step of a blank, which is the same stack with a layer of HfO₂, less this stack's.", "check_against_measurements": "This method missed its check: for six elements, differences between mean shifts were 0.32 V off, where 0.25 was allowed and predicting no change gives 0.44. That supports a large change's direction, and not its size. The other quantities are unchecked. No measured shift was compared for Na. No measured shift was compared for Zr.", "limits": "There is no silicon channel, gate metal or fixed charge, and the layer was put at the interface by hand. The potentials have no explicit long-range electrostatics. PET-MAD's energies favour large dipoles more than r²SCAN's do, so it probably exaggerates differences between layers. The slab's free faces can set its gap. The melt's height is fixed by an assumed volume for each oxide, which the added thickness mostly repeats.", "note": "This is one small glass. Its step scatters from glass to glass by 0.6 to 1.2 V, depending on the layer, so only the mean of many is a prediction. A state's shares are as the DFT code divides it among the atoms, and another division would give other shares.", "zero_of_the_shifts": "The blank only adds HfO₂ to HfO₂, which should shift nothing, yet its vacuum step lies 0.26 ± 0.05 V from that of the stack with no layer, for an unknown cause. So the zero of these shifts is unsure by about that much, and those from the blank were mostly more negative than the measured ones.", "threshold_shift_of_all_cells_V": {"mean": -0.462, "standard_error": 0.076, "cells": 128, "mean_from_the_stack_with_no_layer": -0.198}, "r2SCAN": {"vacuum_step_hafnia_less_silica_eV": -0.928, "slab_gap_eV": 4.406, "highest_filled_state_shares": {"Si": 0.0, "O": 0.95, "Hf": 0.05, "Zr": 0.0, "Na": 0.0}, "lowest_empty_state_shares": {"Si": 0.01, "O": 0.42, "Hf": 0.42, "Zr": 0.15, "Na": 0.01}, "threshold_shift_V": -0.551, "largest_force_left_eV_per_angstrom": 0.117, "dopants": {"Na": {"effective_coordination_number": 4.51, "oxygen_bond_angstrom": 2.449, "share_of_its_oxygens_on_Si": 0.4, "share_of_its_oxygens_on_Hf": 0.4}, "Zr": {"effective_coordination_number": 4.83, "oxygen_bond_angstrom": 2.048, "share_of_its_oxygens_on_Si": 0.4, "share_of_its_oxygens_on_Hf": 0.52}}, "Si_O_Si_bridges": 43, "oxygens_on_one_Si": 10, "O_O_bonds": 0}, "structure_from_the_learned_potentials": {"cell_angstrom": [10.5, 10.5, 29.0], "elements": "Si O Si O O O O O O Si O O Si O O O Si O O O Si O O O Si O O O O O Si O Si Si Si Si Si Si O O O O O Si Si O O O Si O O Si O Si Si O O Si O Si O O O O Si O O O O O Si O O Hf O O O O O O O O Hf Hf O Hf O O Hf O O O O O O O O O Hf Hf Hf Hf Hf Hf Hf O Hf O O O O O Hf Hf Hf Hf O O O Hf O O O Hf O O O Hf O O O O O Hf Hf O O O O Hf O Hf O O O Zr O O Zr O Zr O O Zr O Zr O Na O O O O Zr Na O", "tags": "001010011000010001111111000001010000111000110110110101100110010001101110211221221112112121212112221212111221111211212211222211222212122112121221111111111111111111111", "positions_angstrom": [[4.132, 8.754, 5.956], [2.688, 8.373, 5.254], [4.256, 8.696, 13.666], [7.721, 10.191, 6.317], [6.551, 4.914, 10.174], [3.812, 10.216, 6.563], [1.936, 1.716, 6.074], [6.263, 1.177, 13.19], [0.33, 9.462, 13.69], [5.612, 3.394, 6.667], [0.353, 2.418, 8.164], [10.269, 0.332, 6.67], [8.254, 7.881, 8.491], [6.228, 2.502, 10.962], [8.756, 3.938, 7.926], [3.432, 5.638, 8.374], [9.342, 2.672, 8.757], [1.77, 1.785, 10.412], [0.685, 5.979, 12.464], [2.722, 1.952, 14.676], [0.434, 9.44, 12.076], [6.311, 3.855, 13.188], [9.725, 2.661, 10.384], [1.319, 6.399, 9.954], [0.407, 1.832, 6.625], [3.043, 1.366, 8.343], [9.001, 9.326, 8.474], [4.945, 4.82, 6.244], [0.233, 7.231, 5.575], [4.486, 8.795, 12.022], [9.237, 6.753, 6.014], [3.406, 8.043, 9.771], [8.638, 3.799, 6.299], [2.546, 6.866, 8.999], [3.883, 5.871, 6.819], [1.753, 7.31, 6.101], [0.148, 6.555, 11.089], [2.602, 2.913, 13.354], [3.916, 0.257, 10.437], [9.83, 2.774, 5.798], [2.514, 5.866, 5.924], [5.71, 3.415, 8.272], [1.12, 2.569, 12.628], [0.426, 1.887, 11.257], [7.04, 8.724, 6.098], [10.3, 4.226, 16.059], [3.868, 7.158, 13.974], [8.46, 1.379, 8.279], [5.628, 3.545, 9.865], [4.035, 3.106, 10.044], [4.424, 7.41, 6.844], [7.715, 5.915, 10.776], [5.634, 8.903, 5.293], [7.431, 4.95, 13.653], [5.697, 2.52, 12.52], [9.16, 6.843, 7.637], [8.917, 5.226, 5.586], [3.263, 1.666, 9.881], [7.657, 7.368, 9.947], [3.354, 1.25, 6.775], [6.888, 8.104, 7.619], [7.366, 6.115, 12.382], [7.098, 3.296, 6.002], [4.581, 2.198, 6.263], [8.854, 0.055, 7.429], [10.333, 0.396, 11.566], [1.963, 9.381, 11.539], [1.863, 7.658, 7.721], [6.951, 5.423, 15.133], [4.042, 2.634, 12.611], [3.423, 9.252, 10.879], [8.114, 7.74, 5.351], [9.098, 1.547, 23.692], [6.8, 1.531, 17.862], [8.842, 0.838, 17.791], [6.289, 1.544, 23.742], [9.099, 5.049, 23.69], [10.205, 5.225, 19.057], [1.359, 3.296, 21.93], [3.854, 8.545, 23.693], [8.308, 8.634, 19.994], [0.068, 2.927, 18.063], [3.786, 2.213, 16.506], [10.393, 10.294, 23.319], [5.055, 5.054, 19.038], [3.919, 3.476, 19.62], [3.849, 1.552, 23.688], [7.475, 6.559, 17.835], [7.726, 1.546, 22.219], [2.9, 1.57, 20.014], [3.89, 6.795, 21.733], [8.005, 9.443, 15.688], [9.104, 8.548, 23.693], [7.79, 3.444, 17.907], [4.792, 6.476, 16.724], [3.846, 5.049, 23.694], [6.288, 5.045, 23.743], [3.884, 3.303, 21.733], [3.816, 6.634, 19.576], [5.143, 6.796, 23.319], [4.421, 9.778, 19.607], [2.477, 5.047, 22.217], [9.074, 3.379, 19.581], [8.773, 6.744, 19.33], [1.641, 8.544, 18.185], [6.609, 3.296, 21.93], [10.396, 6.796, 23.314], [4.543, 3.962, 15.881], [6.101, 10.412, 18.753], [7.766, 1.659, 20.01], [10.323, 1.68, 20.126], [9.135, 3.295, 21.736], [1.057, 4.851, 17.617], [9.377, 2.414, 16.359], [7.726, 5.046, 22.219], [1.328, 1.462, 18.776], [9.138, 10.294, 21.735], [1.039, 5.047, 23.74], [5.238, 8.026, 19.583], [9.125, 0.015, 19.629], [1.038, 1.545, 23.746], [6.295, 8.548, 23.744], [6.612, 10.295, 21.927], [5.138, 3.296, 23.317], [1.063, 9.104, 16.277], [5.026, 2.475, 18.234], [6.614, 6.797, 21.932], [5.146, 10.294, 23.317], [1.362, 10.296, 21.931], [3.888, 10.293, 21.736], [2.648, 8.453, 20.119], [9.138, 6.798, 21.733], [2.678, 4.968, 20.172], [2.481, 8.547, 22.219], [2.475, 1.547, 22.22], [2.231, 6.607, 18.254], [1.706, 5.838, 15.883], [1.365, 6.798, 21.925], [7.94, 5.026, 20.156], [10.389, 3.295, 23.319], [2.11, 1.061, 16.936], [7.73, 8.546, 22.22], [1.045, 8.545, 23.742], [3.391, 9.497, 17.958], [5.742, 9.015, 14.229], [1.546, 0.135, 15.013], [2.589, 3.443, 17.973], [9.324, 5.662, 10.628], [0.232, 5.248, 14.256], [5.263, 0.827, 16.257], [6.62, 0.226, 14.899], [9.741, 6.863, 14.83], [3.185, 9.755, 14.205], [3.585, 5.708, 15.254], [10.04, 7.714, 17.879], [9.661, 8.387, 15.957], [2.428, 4.425, 13.881], [6.803, 8.474, 12.108], [8.946, 4.393, 13.679], [10.205, 8.147, 11.341], [10.385, 1.277, 15.201], [7.508, 1.882, 15.843], [6.274, 5.188, 17.062], [6.065, 8.411, 17.307], [0.559, 10.07, 18.995]]}, "structure_after_r2SCAN": {"cell_angstrom": [10.5, 10.5, 29.0], "elements": "Si O Si O O O O O O Si O O Si O O O Si O O O Si O O O Si O O O O O Si O Si Si Si Si Si Si O O O O O Si Si O O O Si O O Si O Si Si O O Si O Si O O O O Si O O O O O Si O O Hf O O O O O O O O Hf Hf O Hf O O Hf O O O O O O O O O Hf Hf Hf Hf Hf Hf Hf O Hf O O O O O Hf Hf Hf Hf O O O Hf O O O Hf O O O Hf O O O O O Hf Hf O O O O Hf O Hf O O O Zr O O Zr O Zr O O Zr O Zr O Na O O O O Zr Na O", "tags": "001010011000010001111111000001010000111000110110110101100110010001101110211221221112112121212112221212111221111211212211222211222212122112121221111111111111111111111", "positions_angstrom": [[4.132, 8.754, 5.956], [2.688, 8.373, 5.254], [4.13, 8.55, 13.633], [7.721, 10.191, 6.317], [6.51, 4.87, 10.171], [3.812, 10.216, 6.563], [1.936, 1.716, 6.074], [6.166, 1.011, 13.071], [0.221, 9.375, 13.577], [5.612, 3.394, 6.667], [0.353, 2.418, 8.164], [10.269, 0.332, 6.67], [8.254, 7.881, 8.491], [6.171, 2.4, 10.88], [8.756, 3.938, 7.926], [3.432, 5.638, 8.374], [9.342, 2.672, 8.757], [1.725, 1.763, 10.378], [0.634, 5.887, 12.404], [2.64, 1.804, 14.595], [0.358, 9.368, 11.974], [6.239, 3.715, 13.099], [9.691, 2.643, 10.376], [1.318, 6.356, 9.925], [0.407, 1.832, 6.625], [3.043, 1.366, 8.343], [9.001, 9.326, 8.474], [4.945, 4.82, 6.244], [0.233, 7.231, 5.575], [4.404, 8.748, 12.008], [9.237, 6.753, 6.014], [3.406, 8.045, 9.742], [8.638, 3.799, 6.299], [2.546, 6.866, 8.999], [3.883, 5.871, 6.819], [1.753, 7.31, 6.101], [0.119, 6.479, 11.031], [2.536, 2.774, 13.288], [3.872, 0.248, 10.439], [9.83, 2.774, 5.798], [2.514, 5.866, 5.924], [5.71, 3.415, 8.272], [1.043, 2.425, 12.606], [0.369, 1.81, 11.21], [7.04, 8.724, 6.098], [10.172, 4.114, 15.973], [3.75, 6.997, 13.849], [8.46, 1.379, 8.279], [5.589, 3.516, 9.853], [3.984, 3.126, 10.027], [4.424, 7.41, 6.844], [7.694, 5.858, 10.743], [5.634, 8.903, 5.293], [7.357, 4.804, 13.587], [5.626, 2.38, 12.436], [9.16, 6.843, 7.637], [8.917, 5.226, 5.586], [3.229, 1.666, 9.883], [7.637, 7.324, 9.931], [3.354, 1.25, 6.775], [6.888, 8.104, 7.619], [7.336, 6.008, 12.353], [7.098, 3.296, 6.002], [4.581, 2.198, 6.263], [8.854, 0.055, 7.429], [10.262, 0.314, 11.44], [1.898, 9.346, 11.471], [1.863, 7.658, 7.721], [6.855, 5.26, 15.058], [3.967, 2.486, 12.532], [3.376, 9.242, 10.857], [8.114, 7.74, 5.351], [8.921, 1.391, 23.561], [6.655, 1.379, 17.754], [8.7, 0.725, 17.676], [6.112, 1.389, 23.611], [8.922, 4.894, 23.558], [10.061, 5.068, 18.967], [1.182, 3.14, 21.799], [3.678, 8.39, 23.562], [8.166, 8.479, 19.86], [-0.082, 2.795, 17.95], [3.668, 2.061, 16.42], [10.216, 10.138, 23.187], [4.895, 4.901, 18.925], [3.755, 3.326, 19.501], [3.672, 1.396, 23.557], [7.332, 6.41, 17.73], [7.55, 1.391, 22.088], [2.731, 1.417, 19.879], [3.714, 6.639, 21.602], [7.895, 9.316, 15.577], [8.928, 8.392, 23.561], [7.634, 3.313, 17.782], [4.668, 6.324, 16.632], [3.67, 4.894, 23.562], [6.111, 4.889, 23.612], [3.707, 3.147, 21.602], [3.666, 6.479, 19.452], [4.966, 6.64, 23.188], [4.264, 9.631, 19.478], [2.301, 4.892, 22.086], [8.92, 3.238, 19.464], [8.63, 6.588, 19.216], [1.498, 8.397, 18.07], [6.432, 3.141, 21.798], [10.219, 6.64, 23.183], [4.436, 3.806, 15.8], [5.952, 10.256, 18.637], [7.605, 1.512, 19.88], [10.169, 1.52, 20.016], [8.958, 3.139, 21.604], [0.924, 4.715, 17.53], [9.223, 2.308, 16.243], [7.549, 4.891, 22.087], [1.156, 1.315, 18.652], [8.961, 10.139, 21.604], [0.863, 4.891, 23.609], [5.074, 7.883, 19.482], [8.973, -0.137, 19.503], [0.862, 1.389, 23.615], [6.119, 8.392, 23.613], [6.436, 10.14, 21.795], [4.962, 3.141, 23.185], [0.898, 8.981, 16.176], [4.888, 2.318, 18.153], [6.437, 6.642, 21.801], [4.969, 10.139, 23.186], [1.186, 10.141, 21.799], [3.712, 10.137, 21.604], [2.471, 8.299, 19.984], [8.962, 6.642, 21.601], [2.511, 4.818, 20.039], [2.305, 8.392, 22.088], [2.298, 1.391, 22.088], [2.094, 6.459, 18.123], [1.596, 5.686, 15.781], [1.188, 6.642, 21.793], [7.777, 4.87, 20.024], [10.212, 3.139, 23.188], [1.993, 0.906, 16.839], [7.554, 8.391, 22.089], [0.869, 8.389, 23.61], [3.253, 9.333, 17.827], [5.601, 8.852, 14.239], [1.411, 0.018, 14.934], [2.447, 3.3, 17.849], [9.294, 5.593, 10.559], [0.143, 5.105, 14.17], [5.142, 0.686, 16.159], [6.509, 0.094, 14.805], [9.639, 6.72, 14.7], [3.042, 9.585, 14.18], [3.482, 5.564, 15.167], [9.922, 7.522, 17.758], [9.525, 8.228, 15.854], [2.363, 4.286, 13.787], [6.687, 8.318, 12.125], [8.862, 4.219, 13.602], [10.159, 8.064, 11.244], [10.265, 1.178, 15.116], [7.363, 1.749, 15.729], [6.147, 5.018, 16.981], [5.912, 8.253, 17.182], [0.386, 9.919, 18.852]]}, "run_times": ["melt and quench of 2 cells with the learned potential PET-MAD, 64 runs (165 atoms): 2,110 to 6,546 s each on 4 vCPUs (AMD EPYC, Intel Xeon).", "r²SCAN relaxation, 128 runs (165 atoms): 109 to 1,124 s each on 16 vCPUs (AMD EPYC, Intel Xeon).", "HSE06 single point, 4 runs (165 atoms): 453 to 757 s each on 16 vCPUs (AMD EPYC)."]}